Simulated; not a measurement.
{"formula": "ZnTiSb2O6", "space_group": "P1", "property": "electric field gradients and quadrupole couplings", "method": {"name": "r²SCAN", "program": "dft", "known_error": "In our tests on 74 crystals, 83 quadrupole couplings of various elements lay typically 10% from the measured ones, and within 25% four times in five, though small ones can be far off."}, "notes": ["The gradients are for atoms at rest. Vzz is the tensor's principal value of largest size. A coupling is the size of eQVzz/h, for the isotope's tabulated quadrupole moment Q (Stone, IAEA, INDC(NDS)-0833, 2021). A site's number counts its element's sites in the structure's order.", "Spin–orbit coupling is left out, which can move the gradients at and beside Sb. In our tests it moved some heavy elements' by next to nothing, and Bi's in Bi₂Se₃ by over half.", "The remaining notes are on the crystal's structure and ground state.", "The gap in r²SCAN is typically 20 to 30% too narrow, by our tests."], "caution": "Some of these results are doubtful; see the notes after them.", "structure": {"cell": {"a": 5.383, "b": 5.403, "c": 5.868, "alpha": 116.13, "beta": 113.65, "gamma": 91.84}, "sites": [["Zn", "1a", 0, 0, 0], ["Ti", "1a", 0.4858, 0.4484, 0.9703], ["Sb", "1a", 0.3461, 0.7213, 0.5621], ["Sb", "1a", 0.8652, 0.3061, 0.5548], ["O", "1a", 0.1335, 0.2289, 0.8601], ["O", "1a", 0.1585, 0.258, 0.4075], ["O", "1a", 0.178, 0.6877, 0.8367], ["O", "1a", 0.6268, 0.1341, 0.8705], ["O", "1a", 0.6402, 0.6235, 0.3508], ["O", "1a", 0.6665, 0.6425, 0.8399]], "relaxed_in": "r²SCAN", "starting_structure": "a calculated one from the Alexandria database"}, "values": {"sites": {"Zn": {"Vzz_1e21_V_per_m2": -4.07, "asymmetry": 0.56, "isotope": "67Zn", "quadrupole_coupling_size_MHz": 12.0, "highest_NQR_line_MHz": 3.41}, "Ti": {"Vzz_1e21_V_per_m2": 3.85, "asymmetry": 0.81, "isotope": "49Ti", "quadrupole_coupling_size_MHz": 23.0, "highest_NQR_line_MHz": 4.58}, "Sb1": {"Vzz_1e21_V_per_m2": -30.6, "asymmetry": 0.36, "Vzz_axis": "towards a neighbouring O", "isotope": "121Sb", "quadrupole_coupling_size_MHz": 402, "highest_NQR_line_MHz": 118}, "Sb2": {"Vzz_1e21_V_per_m2": -36.8, "asymmetry": 0.25, "Vzz_axis": "at 54° to its shortest bond (to O)", "isotope": "121Sb", "quadrupole_coupling_size_MHz": 483, "highest_NQR_line_MHz": 143}, "O1": {"Vzz_1e21_V_per_m2": -4.89, "asymmetry": 0.83, "isotope": "17O", "quadrupole_coupling_size_MHz": 3.03, "highest_NQR_line_MHz": 0.823}, "O2": {"Vzz_1e21_V_per_m2": -4.86, "asymmetry": 0.66, "isotope": "17O", "quadrupole_coupling_size_MHz": 3.01, "highest_NQR_line_MHz": 0.842}, "O3": {"Vzz_1e21_V_per_m2": 3.4, "asymmetry": 0.78, "isotope": "17O", "quadrupole_coupling_size_MHz": 2.11, "highest_NQR_line_MHz": 0.578}, "O4": {"Vzz_1e21_V_per_m2": -3.6, "asymmetry": 0.88, "isotope": "17O", "quadrupole_coupling_size_MHz": 2.23, "highest_NQR_line_MHz": 0.601}, "O5": {"Vzz_1e21_V_per_m2": 2.89, "asymmetry": 0.72, "isotope": "17O", "quadrupole_coupling_size_MHz": 1.79, "highest_NQR_line_MHz": 0.496}, "O6": {"Vzz_1e21_V_per_m2": 4.55, "asymmetry": 0.5, "isotope": "17O", "quadrupole_coupling_size_MHz": 2.82, "highest_NQR_line_MHz": 0.809}}}, "ground_state": {"method": "r²SCAN", "program": "dft", "energy_above_hull_meV_per_atom": 77, "magnetic_order": "none"}, "notes_on_the_results": {"notes": ["By Löwdin's projections, Sb1's p orbital along the axis of Vzz holds 0.78 electrons, and the two across it 0.53 each on average; Sb2's p orbital along the axis of Vzz holds 0.80 electrons, and the two across it 0.53 each on average. These counts move charge from anions to cations, so they compare only between sites with like neighbours, and to about 0.03 electron. In our tests such counts followed large changes of a gradient, but not always those of about 10%.", "Where the asymmetry is near 1, Vzz's sign and axis say little."]}, "run_times": {"this_property": ["r²SCAN single point with electric field gradients (10 atoms, 294 k-points): 13 s on 16 vCPUs (AMD EPYC).", "r²SCAN single point (10 atoms, 294 k-points): 13 s on 16 vCPUs (AMD EPYC).", "Together these used 6.9 vCPU-minutes."]}}